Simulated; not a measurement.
{"formula": "NiSi64", "space_group": "P-43m", "property": "surface energy and band edges", "of": {"face": "(1 1 1)", "terminations": ["16 Si, with 16 Si at 0.79 Å, 16 Si at 3.14 Å, 16 Si at 3.93 Å and Ni at 4.71 Å beneath it as cut", "Ni, with 16 Si at 0.79 Å beneath it as cut"]}, "method": {"name": "r²SCAN on a slab, with HSE06 for the band edges that are marked so", "program": "dft", "known_error": "In our tests on ten faces, ionisation energies were on average 0.4 eV off in HSE06 and 0.8 in r²SCAN, and up to 1.1 and 1.7 too low (MgO), and seven faces' affinities 0.3 and 0.4 eV off on average, and up to 0.9 and 1.2; the surface energy is untested."}, "notes": ["The slab has no spin, so any moment that Ni would take up at the face is left out.", "The band edges given are the crystal's own.", "Broken Si–Si bonds may be left dangling, and a face that rebonds can have a far lower energy and other band edges.", "The surface stress is rough: in our test on one face of a metal, it went from 0.8 to 1.9 N/m with the mesh and the thickness.", "The cut breaks 7.8 Si–Si (2.35 to 2.36 Å) and 1.9 Ni–Si (2.39 to 2.71 Å) bonds per nm², for the two new faces together.", "The slab's two sides differ, so its energy and stress are their means, and any pair of numbers is in the order of the terminations.", "The slab is bare and stoichiometric. A learned potential (PET-OMat) chose its cut and starting positions, from which r²SCAN relaxed it, with its middle held. A reconstruction may have been missed.", "The remaining notes are on the crystal's structure and ground state.", "In an intermetallic compound, boride, carbide or silicide of a transition metal, the gap in r²SCAN can be too wide as well as too narrow."], "caution": "Some of these results are doubtful; see the notes after them.", "structure": {"cell": {"a": 10.888}, "sites": [["Ni", "1a", 0, 0, 0], ["Si", "4e", 0.1268, 0.1268, 0.1268], ["Si", "4e", 0.2513, 0.2513, 0.2513], ["Si", "4e", 0.625, 0.625, 0.625], ["Si", "4e", 0.7499, 0.7499, 0.7499], ["Si", "6f", 0.2493, 0, 0], ["Si", "6g", 0.2501, 0.5, 0.5], ["Si", "12h", 0.2496, 0.5, 0], ["Si", "12i", 0.125, 0.125, 0.6256], ["Si", "12i", 0.3753, 0.3753, 0.1247]], "relaxed_in": "r²SCAN", "starting_structure": "a calculated one from the Open Quantum Materials Database", "slab": {"atoms": 195, "thickness_A": 18.9, "surface_cell": {"a": 15.4, "b": 15.4, "gamma": 60.0}}}, "values": {"mean_surface_energy_J_per_m2": 1.65, "ionisation_energy_eV": [5.2, 5.12], "electron_affinity_eV": [4.65, 4.57], "ionisation_energy_hse06_eV": [5.46, 5.29], "electron_affinity_hse06_eV": [4.46, 4.29], "work_function_eV": [4.93, 4.85], "mean_tensile_surface_stress_averaged_over_directions_N_per_m": 0.2, "outer_atoms_move_out_from_slab_middle_A": [{"Si": {"least": -0.54, "greatest": 0.36}}, {"Ni": -0.64}]}, "ground_state": {"method": "r²SCAN", "program": "dft", "energy_above_hull_meV_per_atom": 30, "magnetic_order": "none"}, "notes_on_the_results": {"notes": ["The slab has next to no gap, because its faces have states of their own or charge passes between them. Moments or a larger reconstruction could open a gap and lower the energy.", "HSE06 was run on a mesh that is coarse for a slab with no gap, so its band edges are less sure.", "Another cut of this face gives 1.62 J/m², as the mean of its two sides."]}, "run_times": {"this_property": ["The learned potential PET-OMat, first guess at the structure, which DFT may not use (65 atoms): 10 s on 4 vCPUs (Intel Xeon).", "The learned potential PET-OMat, screening and relaxations of candidate slabs, 5 runs: from 14 s (at most 128 atoms) to 6.9 min (at most 200 atoms, 6 faces) on 16 vCPUs, summing to 13 min.", "r²SCAN single point, 35 runs: from 21 s (65 atoms, 4 k-points, cell with vacuum) to 11 min (195 atoms, 20 k-points, cell with vacuum) on 16 vCPUs (Intel Xeon), summing to 1.9 h.", "r²SCAN relaxation in a fixed cell, 18 runs (cell with vacuum): from 64 s (65 atoms, 9 k-points, 7 steps) to 15 min (195 atoms, 12 k-points, 7 steps) on 16 vCPUs (Intel Xeon), summing to 83 min.", "HSE06 single point (65 atoms, 4 k-points): 15 s on 32 vCPUs (AMD EPYC).", "r²SCAN single point with band energies, 3 runs: from 18 s (65 atoms, 3×3×3 k-mesh, bands at 1 k-point) to 10 min (195 atoms, 20 k-points, bands at 12 k-points, cell with vacuum) on 16 vCPUs (Intel Xeon), summing to 18 min.", "HSE06 single point, 5 runs (4 k-points, cell with vacuum): from 2.6 min (65 atoms) to 12 min (130 atoms) on 16 vCPUs (Intel Xeon), summing to 36 min.", "Together these used 70 vCPU-hours.", "These runs were for 6 cuts of its faces together."]}}